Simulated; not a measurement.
{"formula": "K2PbHgI4", "space_group": "C2/m", "property": "spin–orbit splittings at the band edges", "method": {"name": "r²SCAN with spin–orbit coupling", "program": "dft", "known_error": "In our tests on 11 semiconductors with no atom heavier than tellurium, r²SCAN's split-off energies were typically 5% under the measured ones (in Carrier and Wei, arXiv:cond-mat/0403409), while its gaps are usually too narrow, and its spin splittings have had only one test against measurement (Sakano et al., arXiv:1205.3005)."}, "notes": ["The bands, and so the gap, were made self-consistent with spin–orbit coupling, with no atom moved.", "The crystal has an inversion, which with time reversal keeps every level twofold, so no band's spins are split.", "Coordinates of k are in the reciprocal axes of the conventional cell.", "The remaining notes are on the crystal's structure and ground state.", "Without spin–orbit coupling, the gap in r²SCAN+rVV10 of a halide of Tl or Pb is typically about 10% too narrow.", "With spin–orbit coupling a gap in r²SCAN+rVV10 is usually too narrow, so it needn't be nearer the real one than the gap without."], "structure": {"cell": {"a": 14.682, "b": 4.784, "c": 9.734, "beta": 109.24}, "sites": [["K", "4i", 0.1968, 0, 0.7063], ["Pb", "2a", 0, 0, 0], ["Hg", "2d", 0, 0.5, 0.5], ["I", "4i", 0.1415, 0, 0.3281], ["I", "4i", 0.3735, 0, 0.0749]], "relaxed_in": "r²SCAN+rVV10", "starting_structure": "a calculated one from the Alexandria database"}, "values": {"r²SCAN_gap_without_the_coupling_eV": 2.77, "r²SCAN_gap_with_the_coupling_eV": 2.12, "valence_top_at": "zone-boundary point k = (1, 0, 0)", "conduction_bottom_at": "zone-boundary point k = (1, 0, 0)", "valence_spin_splitting_meV": 0, "valence_spin_splitting_coefficient_α_eV_Å": 0, "conduction_spin_splitting_meV": 0, "conduction_spin_splitting_coefficient_α_eV_Å": 0}, "ground_state": {"method": "r²SCAN+rVV10", "program": "dft", "energy_above_hull_meV_per_atom": 64, "magnetic_order": "none"}, "notes_on_the_results": {"notes": ["Without the coupling, the conduction edge at the zone-boundary point k = (1, 0, 0) has three levels within 852 meV. With it, the second pair of levels there lies 1.16 eV higher than the first, and the third 1.59 eV higher. The closest fit to one threefold level has a split-off energy of 1.20 eV. That doesn't count as a value, since levels so far apart may be unrelated, and fit by chance.", "Without the coupling, the valence edge isn't a threefold level that lies clear of the other bands, so it gets no split-off energy."]}, "run_times": {"this_property": ["r²SCAN single point, 2 runs (8 atoms): 10 s (36 k-points) and 22 s (120 k-points) on 4 vCPUs (Intel Xeon).", "r²SCAN single point with band energies (8 atoms, 36 k-points, bands at 85 k-points): 10 s on 16 vCPUs (Intel Xeon).", "r²SCAN single point with band energies (8 atoms, 36 k-points, bands at 33 k-points): 17 s on 4 vCPUs (Intel Xeon).", "r²SCAN+SOC single point with band energies (8 atoms, 36 k-points, with a search for the band edges over many further k-points): 20 s on 16 vCPUs (Intel Xeon).", "Together these used 11 vCPU-minutes."]}}